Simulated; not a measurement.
{"formula": "KHfS2F", "space_group": "P2_1/m", "property": "point defect", "of": {"defect": "N on S's site", "site": ["S", "2e", 0.6822, 0.25, 0.9657]}, "method": {"name": "DD-RSH-CAM supercell at one k-point, with the atoms held where r²SCAN left them after a search in PBEsol, and corrected for its size", "program": "VASP 6.6.1, with our DFT code for the band gap and the permittivities, and pydefect 0.10.1 for the correction", "known_error": "Four deep acceptors' levels were 0.4 to 1.2 eV deeper than measured."}, "notes": ["The remaining notes are on the crystal's structure and ground state.", "The gap in r²SCAN is typically 20 to 30% too narrow, by our tests."], "caution": "Some of these results are doubtful; see the notes after them.", "structure": {"cell": {"a": 7.565, "b": 3.702, "c": 8.61, "beta": 107.87}, "sites": [["K", "2e", 0.203, 0.25, 0.3039], ["Hf", "2e", 0.3259, 0.25, 0.8231], ["S", "2e", 0.657, 0.25, 0.3662], ["S", "2e", 0.6822, 0.25, 0.9657], ["F", "2e", 0.0506, 0.25, 0.7591]], "relaxed_in": "r²SCAN", "starting_structure": "a guess, made by putting other elements into another crystal's structure, and relaxing or resizing it with learned potentials"}, "values": {"host_band_gap_eV": 3.7, "stable_charges": null, "transition_levels": [{"charges": "+3/+1", "above_valence_band_eV": null, "below_conduction_band_eV": null}, {"charges": "+1/-1", "above_valence_band_eV": 1.34, "below_conduction_band_eV": 2.36}]}, "ground_state": {"method": "r²SCAN", "program": "our DFT code", "energy_above_hull_meV_per_atom": 0, "magnetic_order": "none"}, "notes_on_the_results": {"notes": ["Charges from +3 to −1 were calculated, in a supercell of 50 atoms whose images lie 10.3 Å apart. There, at one mean-value k-point, away from Γ, VASP relaxed 17 defect structures with PBEsol, and then, with r²SCAN, the best at each charge that the defect held. A relaxation stops, often at its first step in the second functional, once it is predicted to gain under 4 meV more in the first or 8 meV in the second, and that gain is counted. One that runs out of steps may have up to 50 meV left. The size correction (after Kumagai and Oba) uses a static permittivity of 6 to 27 by axis. Of two sites it is on the one that is lowest at a charge of −1, by 0.62 eV in PBEsol. Its other charges were started only there, and on another site its levels may differ.", "VASP then ran DD-RSH-CAM on five of the defect's structures and on the perfect cell, with the atoms held. Those are the states that were stable in r²SCAN or might become so, and the hybrid hasn't tested any other charge. The valence-band top is the perfect cell's highest level, moved by r²SCAN's step from its k-point to the true top, and the gap of 3.7 eV is DD-RSH-CAM's by our DFT code. These values leave out spin–orbit coupling, which hardly changes the ground state's gap. DD-RSH-CAM's share of exact exchange falls from 100% at short range to 24% at long range, which is the inverse of the crystal's electronic permittivity, and is half way between at 0.4 Å. Where a band edge is made of d levels whose shell isn't full, DD-RSH-CAM's gap can be far too wide: by 1 to 3 eV in the monoxides from MnO to NiO (Liu et al., 2020, J. Phys.: Condens. Matter 32, 015502). In our tests it is 0.7 eV too wide in TiO₂, whose shell is empty, and in LiCoO₂, whose cobalt has no moment, it is 6.5 eV where HSE06 gives 4.2.", "As the Fermi level rises through the gap, the defect's charge seems to go from +3 to +1, then −1. (+3/+1) isn't settled: at a charge of +2, its electron might trap itself in so polar a crystal, and no distortion that would trap it was calculated. Whatever that state's energy, the charges +3 and +1 cross 1.04 eV above the valence-band top and 2.66 eV below the conduction-band bottom. The charge of +1 may not be stable at all, since the state at a charge of +2 may lie lower. (+1/−1) lies 1.34 eV above the valence-band top and 2.36 eV below the conduction-band bottom. It takes more than one electron at once (negative U), and there the charge 0 lies 0.49 eV higher.", "Counting from the valence-band top, the study from r²SCAN's energies, in HSE06's gap of 2.7 eV, has (+3/+1) unsettled at 0.39 eV; (+1/0) at 0.58 eV; (0/−1) at 0.59 eV. That puts (+1/0) 2.17 eV and (0/−1) 2.16 eV below HSE06's conduction-band bottom. That study's energy at a charge of 0 isn't plain r²SCAN's, whose self-interaction tends to spread a carrier. The trapped hole's energy is taken from its orbital, as calculated in the same structure without that carrier.", "At a charge of −1, it has 3 Hf at 2.05 to 2.10 Å, where S had 3 Hf at 2.60 Å and 2 K at 3.29 Å (of which 2 K are now 3.81 to 3.87 Å away), and lies 0.7 Å off the site. At a charge of +1, it has 3 Hf at 1.97 to 2.10 Å and 1 K at 3.39 Å, where S had 3 Hf at 2.60 Å and 2 K at 3.29 Å (of which 1 K is now 3.99 Å away), and lies 0.7 Å off the site, and one S atom has moved 0.8 Å towards the defect's site, and two S have formed a bond of 2.14 Å. At a charge of +3, it has 1 S at 1.79 Å and 3 Hf at 2.16 Å, where S had 3 Hf at 2.60 Å and 2 K at 3.29 Å (of which 2 K are now 3.88 to 4.79 Å away), and lies 1.6 Å off the site, and one F atom has moved 2.1 Å towards the defect's site, and two S have formed a bond of 2.12 Å.", "At a charge of 0, DD-RSH-CAM leaves a force of 0.9 eV/Å, net of any in the perfect cell, on an atom of a localised state that misses being stable by 0.49 eV, so that state might gain up to some tenths of an eV by relaxing. With self-interaction taken out, the study in r²SCAN traps a hole 0.59 eV from the valence-band top, at a charge of 0. Methods can differ by half an eV or more on such a carrier, even on one structure.", "No charge more positive than +3 was calculated, though it may reach one, so a level may be missing. Only the nearest neighbours are listed, so longer bonds may be left out."]}, "run_times": {"this_property": ["Our DFT code, r²SCAN DFPT permittivity and Born charges with their ground state (10 atoms, 72 k-points, further k-points of its own for the field's response): 34 s on 16 vCPUs (AMD EPYC).", "Our DFT code, RPA@r²SCAN dielectric matrix at one q-point with its ground state (10 atoms, 3 k-points, 957 empty bands, 150 eV screening cutoff): 10 s on 16 vCPUs (AMD EPYC).", "Our DFT code, DD-RSH-CAM single point (10 atoms, 48 k-points): 2.0 min on 16 vCPUs (Intel Xeon).", "Our DFT code, DD-RSH-CAM's screened stand-in single point with band energies (10 atoms, 48 k-points, bands at 2 k-points): 1.8 min on 16 vCPUs (Intel Xeon).", "Our DFT code, r²SCAN single point (10 atoms, 36 k-points): 15 s on 4 vCPUs (Intel Xeon).", "Our DFT code, HSE06 single point with band energies (10 atoms, 48 k-points, bands at 2 k-points): 1.9 min on 16 vCPUs (Intel Xeon).", "Our DFT code, r²SCAN single point with band energies (10 atoms, 80 k-points, bands at 4 k-points): 20 s on 4 vCPUs (Intel Xeon).", "Our DFT code, r²SCAN DFPT Γ-point phonons, permittivity and Born charges with their ground state (10 atoms, 72 k-points, further k-points of its own for the field's response): 42 s on 16 vCPUs (AMD EPYC).", "pydefect, finite-size charge corrections, 31 runs: 2 to 3 s each on 4 vCPUs (Intel Xeon), summing to 66 s.", "Its runs, timed or not, include those on the perfect crystal, and the semilocal search for the defect's structures."]}}